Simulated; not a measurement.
{"formula": "Rb3ScCl6", "space_group": "Fm-3m", "property": "infrared spectrum", "method": {"name": "r²SCAN+rVV10, from the harmonic vibrations at Γ and the Born charges, with the response to a field in r²SCAN", "program": "dft", "known_error": "In our tests of r²SCAN on 200 measured infrared and Raman lines of 41 crystals, half of the frequencies were within 1.6% and nine in ten within 7%, soft ones worst, but no intensity was compared with a measurement."}, "notes": ["By symmetry, the optical modes are A1g + Eg + 2T2g, seen in Raman spectra alone; 4T1u, seen in infrared spectra alone; and T1g + T2u, seen in neither.", "Only a few kinds of bond are examined in naming a mode's motion, so it may also stretch others.", "The lines are at their harmonic, transverse frequencies, and a negative one is imaginary. Stability away from Γ wasn't calculated. Intensities are areas, averaged over directions and for a mole of the formula as it's written. A relative one has the largest as 100, and is null where symmetry forbids the line. Only the main shares of the kinetic energy are given.", "The remaining notes are on the crystal's structure and ground state.", "A real form can lie above another if it is made at high pressure or temperature. DFT can also misrank two forms, as r²SCAN puts rutile above anatase, and hcp Co above bcc.", "The gap of a halide in r²SCAN+rVV10 is typically 25 to 35% too narrow, by our tests."], "caution": "Some of these results are doubtful; see the notes after them.", "structure": {"cell": {"a": 10.97}, "sites": [["Rb", "4a", 0, 0, 0], ["Rb", "8c", 0.25, 0.25, 0.25], ["Sc", "4b", 0.5, 0.5, 0.5], ["Cl", "24e", 0.2748, 0, 0]], "relaxed_in": "r²SCAN+rVV10", "starting_structure": "a measured one from the Crystallography Open Database"}, "values": {"infrared_active_lines": 4, "strongest_line_cm-1": null, "as_calculated_for_the_unstable_structure": {"strongest_line_cm-1": 319, "its_intensity_km_per_mol": 1396, "total_intensity_km_per_mol": 1769, "highest_polar_longitudinal_frequency_cm-1": 363, "lines": [{"frequency_cm-1": -61, "symmetry": "T1g", "relative_intensity": null, "raman_active": false, "kinetic_energy": "Cl 100%", "motion": "turns ScCl₆ groups"}, {"frequency_cm-1": -19, "symmetry": "T1u", "relative_intensity": 16, "raman_active": false, "kinetic_energy": "Rb 68%, Cl 29%"}, {"frequency_cm-1": 10, "symmetry": "T2g", "relative_intensity": null, "raman_active": true, "kinetic_energy": "Rb 98%"}, {"frequency_cm-1": 58, "symmetry": "T2u", "relative_intensity": null, "raman_active": false, "kinetic_energy": "Cl 100%", "motion": "bends ScCl₆ groups"}, {"frequency_cm-1": 94, "symmetry": "T1u", "relative_intensity": 10, "raman_active": false, "kinetic_energy": "Rb 59%, Cl 40%"}, {"frequency_cm-1": 128, "symmetry": "T2g", "relative_intensity": null, "raman_active": true, "kinetic_energy": "Cl 98%", "motion": "bends ScCl₆ groups"}, {"frequency_cm-1": 187, "symmetry": "T1u", "relative_intensity": 0, "raman_active": false, "kinetic_energy": "Cl 43%, Sc 34%, Rb 23%", "motion": "bends ScCl₆ groups"}, {"frequency_cm-1": 248, "symmetry": "Eg", "relative_intensity": null, "raman_active": true, "kinetic_energy": "Cl 100%", "motion": "stretches Sc–Cl antisymmetrically"}, {"frequency_cm-1": 310, "symmetry": "A1g", "relative_intensity": null, "raman_active": true, "kinetic_energy": "Cl 100%", "motion": "stretches Sc–Cl symmetrically"}, {"frequency_cm-1": 319, "symmetry": "T1u", "relative_intensity": 100, "raman_active": false, "kinetic_energy": "Sc 53%, Cl 47%", "motion": "stretches Sc–Cl antisymmetrically"}]}}, "ground_state": {"method": "r²SCAN+rVV10", "program": "dft", "energy_above_hull_meV_per_atom": 77, "magnetic_order": "none"}, "notes_on_the_results": {"notes": ["No line or strength counts as a value, since the structure is unstable.", "The Born charges, as means over directions and each element's atoms, are 1.26 for Rb, 3.38 for Sc and −1.19 for Cl. A line's dipole needn't follow from the mean Born charges, since their principal values run from −1.99 to −0.80 for Cl.", "An imaginary frequency means that in r²SCAN+rVV10 the crystal would distort along that vibration. Moving the atoms along the vibration at 61i cm⁻¹ would lower the space group to I4/m, R-3 or C2/m, or further, depending on how its components are combined.", "The remaining notes are on the crystal's structure and ground state.", "Its volume ends 8% larger than in the measured structure from which it began, which is beyond the usual error.", "The crystal lies 77 meV per atom above another structure of this formula, one built by analogy with a form of K₃ScCl₆, in space group P2_1/c."]}, "run_times": {"this_property": ["r²SCAN+rVV10 finite-difference Γ-point phonons with their ground state (10 atoms, 3×3×3 k-mesh): 16 s on 16 vCPUs (Intel Xeon).", "r²SCAN DFPT permittivity and Born charges with their ground state (10 atoms, 3×3×3 k-mesh, further k-points of its own for the field's response): 21 s on 4 vCPUs (AMD EPYC).", "Together these used 5.7 vCPU-minutes."]}}